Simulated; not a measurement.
{"formula": "La3Pt2Au4", "space_group": "C2/m", "property": "electric field gradients and quadrupole couplings", "method": {"name": "r²SCAN", "program": "dft", "known_error": "These runs use's own PAW data, which differ from the ground state's."}, "notes": ["The gradients are for atoms at rest. Vzz is the tensor's principal value of largest size. A coupling is the size of eQVzz/h, for the isotope's tabulated quadrupole moment Q (Stone, IAEA, INDC(NDS)-0833, 2021). A site's number counts its element's sites in the structure's order.", "Spin–orbit coupling is left out, which can move the gradients at and beside Pt and Au. In our tests it moved some heavy elements' by next to nothing, and Bi's in Bi₂Se₃ by over half.", "We haven't compared a gradient at Pt with measurement, so the known error doesn't cover it."], "caution": "Some of these results are doubtful; see the notes after them.", "values": {"sites": {"La1": {"Vzz_1e21_V_per_m2": 3.57, "asymmetry": 0.56, "isotope": "139La", "quadrupole_coupling_size_MHz": 17.8, "highest_NQR_line_MHz": 3.68}, "La2": {"Vzz_1e21_V_per_m2": 5.41, "asymmetry": 0.95, "isotope": "139La", "quadrupole_coupling_size_MHz": 26.9, "highest_NQR_line_MHz": 5.21}, "Pt": {"Vzz_1e21_V_per_m2": 31.0, "asymmetry": 0.91}, "Au1": {"Vzz_1e21_V_per_m2": 21.4, "asymmetry": 0.46, "Vzz_axis": "at 81° to its shortest bond (to Pt)", "isotope": "197Au", "quadrupole_coupling_size_MHz": 284, "highest_NQR_line_MHz": 147}, "Au2": {"Vzz_1e21_V_per_m2": -26.3, "asymmetry": 0.88, "Vzz_axis": "towards a neighbouring Pt", "isotope": "197Au", "quadrupole_coupling_size_MHz": 348, "highest_NQR_line_MHz": 195}}}, "structure": {"cell": {"a": 11.84, "b": 4.305, "c": 9.402, "beta": 116.95}, "sites": [["La", "2a", 0, 0, 0], ["La", "4i", 0.3177, 0, 0.3633], ["Pt", "4i", 0.3871, 0, 0.732], ["Au", "4i", 0.0154, 0, 0.3597], ["Au", "4i", 0.2658, 0, 0.9201]], "relaxed_in": "r²SCAN", "starting_structure": "a calculated one from the Alexandria database"}, "ground_state": {"method": "r²SCAN", "program": "dft", "energy_above_hull_meV_per_atom": 15, "magnetic_order": "none"}, "notes_on_the_results": {"notes": ["By Löwdin's projections in the DFT code, Au1's d orbitals hold 9.65 electrons, and dxy + dx²−y² − (dxz + dyz)/2 − dz² is −0.02, with z along the axis of Vzz; Au2's d orbitals hold 9.68 electrons, and dxy + dx²−y² − (dxz + dyz)/2 − dz² is +0.01, with z along the axis of Vzz. These counts move charge from anions to cations, so they compare only between sites with like neighbours, and to about 0.03 electron. A positive imbalance makes Vzz more positive, but uneven p orbitals, which aren't counted, often outweigh it.", "The gradient at Pt is what is left of large parts that cancel.", "The gradient at Au1 and Au2 is less sure than the known error says. Those of linear gold(I) were 11 to 38% too small, and those of square-planar gold(III) up to 1.9 mm/s off, most of all where the measured one is near zero.", "At La1, La2 and Pt, a coarser mesh of k-points may change the gradient by up to a quarter, or by 0.04 × 10²¹ V/m² where it is small.", "Where the asymmetry is near 1, Vzz's sign and axis say little."]}, "run_times": {"this_property": ["r²SCAN single point with electric field gradients (9 atoms, 1,920 k-points): 1.8 min on 16 vCPUs (Intel Xeon).", "r²SCAN single point with electric field gradients on a coarser k-mesh as a check (9 atoms, 972 k-points): 2.5 min on 4 vCPUs (Intel Xeon).", "r²SCAN single point (9 atoms, 480 k-points): 23 s on 16 vCPUs (AMD EPYC).", "Together these used 45 vCPU-minutes."]}}